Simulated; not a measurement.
{"formula": "K2MgCl4", "space_group": "I4/mmm", "property": "relaxed structure and formation energy", "method": {"name": "r²SCAN+rVV10", "program": "our DFT code", "known_error": "On compounds with a large volume per atom in our tests, it missed measured formation enthalpies by 0.06 eV per atom and volumes by 1.7% on average. Its competing phases and elements may have used any of our builds. Put on one zero, their energies agreed within 0.13 meV per atom in nine of ten, but about one magnetic run in fifty ended in another state."}, "notes": ["The hull is built from a list of measured and predicted phases of these elements, in the same method. Most of those were relaxed by a learned potential and then loosely by DFT, which in a few left the potential's cell as it was.", "A label such as Cl1 counts that element's sites, in the structure's order.", "The formation energy is relative to bcc K, hcp Mg and Cl₂ molecules.", "The gap of a halide in r²SCAN+rVV10 is typically 25 to 35% too narrow, by our tests."], "caution": "Some of these results are doubtful; see the notes after them.", "values": {"formation_energy_eV_per_atom": -2.28, "energy_above_hull_meV_per_atom": 14, "cohesive_energy_eV_per_atom": 3.55, "band_gap_eV": 5.69, "gap_is_direct": false, "least_direct_gap_eV": 5.94, "density_g_per_cm3": 2.18, "volume_Å3_per_atom": 26.54, "magnetic_order": "none", "dimensions_of_bonding": 3, "is_polar": false, "nearest_neighbours_Å": {"Mg–Cl": 2.45, "K–Cl": 3.06}, "neighbours": {"K": "9 Cl (1 at 3.06, 4 at 3.29 and 4 at 3.48 Å)", "Mg": "6 Cl (4 at 2.45 and 2 at 2.50 Å) [MgCl₆ octahedron]", "Cl1": "2 Mg at 2.45 Å (180° apart) and 4 K at 3.29 Å", "Cl2": "1 Mg at 2.50 Å and 5 K (1 at 3.06 and 4 at 3.48 Å)"}, "lowest_mixture_of_other_formulas": [{"formula": "K4MgCl6", "space_group": "R-3c", "share_of_atoms": 0.524, "formation_energy_eV_per_atom": -2.296, "structure_is_from": "Alexandria"}, {"formula": "KMgCl3", "space_group": "Pnma", "share_of_atoms": 0.476, "formation_energy_eV_per_atom": -2.292, "structure_is_from": "Alexandria"}], "energy_above_that_mixture_meV_per_atom": 14}, "structure": {"cell": {"a": 4.896, "c": 15.502}, "sites": [["K", "4e", 0, 0, 0.3583], ["Mg", "2a", 0, 0, 0], ["Cl", "4c", 0, 0.5, 0], ["Cl", "4e", 0, 0, 0.1612]], "relaxed_in": "r²SCAN+rVV10", "before_relaxation": {"source": "a calculated one from the Materials Project", "space_group": "I4/mmm", "cell": {"a": 4.928, "c": 15.619}, "sites": [["K", "4e", 0, 0, 0.3581], ["Mg", "2a", 0, 0, 0], ["Cl", "4c", 0, 0.5, 0], ["Cl", "4e", 0, 0, 0.1603]]}}, "notes_on_the_results": {"notes": ["A learned potential took the relaxation's first steps, and DFT finished it. Its relaxation looked for no distortion of lower symmetry, except any that an order of spins or orbitals brings. A separate calculation of its harmonic phonons, in the same method, gave an imaginary mode. That may mean that the crystal would distort at 0 K. These values are for the structure as given.", "Through its 6 Cl, Mg shares corners with 4 Mg (Mg–Cl–Mg 180°). That count leaves out K.", "Only estimates put some other structures of this formula higher, so one may still be lower. They rest partly on a stored DFT result in ABINIT's r²SCAN, shifted by a fit to the scale of our DFT code's r²SCAN+rVV10, and partly on a structure that a learned potential relaxed, and DFT didn't. The nearest are in space groups Pbam and Pna2_1, and are estimated to lie about 10 and 40 meV per atom higher.", "The relaxed crystal is itself among the listed phases, one from the Materials Project, and the Materials Project or the COD lists a sample in its space group.", "No moments survive from a start with parallel spins.", "The band gap is indirect, from the zone-boundary point k = (0.5, 0.5, 0) to Γ. The least direct gap lies at Γ. Here k is in the reciprocal axes of the conventional cell."]}, "run_times": {"relaxation_and_ground_state": ["Our DFT code, r²SCAN+rVV10 single point, 2 runs (7 atoms): 7 s (75 k-points, spin-polarised) and 8 s (243 k-points) on 4 vCPUs (AMD EPYC).", "Our DFT code, r²SCAN+rVV10 relaxation (7 atoms, 75 k-points, 5 steps): 9 s on 4 vCPUs (AMD EPYC).", "Our DFT code, r²SCAN+rVV10 single point with band energies, 2 runs (7 atoms, 75 k-points): 7 s (bands at 7 k-points) and 8 s (bands at 39 k-points) on 4 vCPUs (AMD EPYC).", "Together these used 2.6 vCPU-minutes."]}}